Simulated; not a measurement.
{"material": "amorphous SiO₂/largely crystalline HfO₂ with an oxide layer of 75% B and 25% Ti", "family": "dipole layers between amorphous silica and largely crystalline hafnia", "design": {"dopant": "B", "codopant": "Ti", "share": 25}, "added_cations_1e14_per_cm2": {"B": 5.44, "Ti": 1.81}, "method": "Learned potentials made this structure. NEP89 quenched the two films, and PET-MAD relaxed them, and then, with every mass set to 25 u, melted the middle of the stack at 5000 K, held it at 3200 K for 4.5 ps, cooled it to 1400 K in 9 ps and then to 100 K, and relaxed it. r²SCAN at 500 eV (PAW, Γ point, dipole correction) then relaxed it for up to 12 steps, towards 0.12 eV/Å. Atoms tagged 0 stayed where the potentials put them, and those tagged 2 moved as one body. The undoped stacks' and crystalline oxides' values were calculated beforehand in the DFT code, with the same PAW files. A threshold shift is the vacuum step of a blank, which is the same stack with a layer of HfO₂, less this stack's.", "check_against_measurements": "This method missed its check: for six elements, differences between mean shifts were 0.32 V off, where 0.25 was allowed and predicting no change gives 0.44. That supports a large change's direction, and not its size. The other quantities are unchecked. No measured shift was compared for B. Measured with Ti alone, in other stacks: about +0.25 V for 1 nm of its oxide (Maeng et al., Applied Physics Letters 96, 082905, 2010).", "limits": "There is no silicon channel, gate metal or fixed charge, and the layer was put at the interface by hand. The potentials have no explicit long-range electrostatics. PET-MAD's energies favour large dipoles more than r²SCAN's do, so it probably exaggerates differences between layers. The slab's free faces can set its gap. The melt's height is fixed by an assumed volume for each oxide, which the added thickness mostly repeats.", "note": "This is one small glass. Its step scatters from glass to glass by 0.6 to 1.2 V, depending on the layer, so only the mean of many is a prediction. A state's shares are as the DFT code divides it among the atoms, and another division would give other shares.", "zero_of_the_shifts": "The blank only adds HfO₂ to HfO₂, which should shift nothing, yet its vacuum step lies 0.26 ± 0.05 V from that of the stack with no layer, for an unknown cause. So the zero of these shifts is unsure by about that much, and those from the blank were mostly more negative than the measured ones. This layer's mean shift is negative from the blank and positive from the stack with no layer, so the calculation doesn't show which way it moves a threshold.", "threshold_shift_of_all_cells_V": {"mean": -0.088, "standard_error": 0.072, "cells": 128, "mean_from_the_stack_with_no_layer": 0.177}, "r2SCAN": {"vacuum_step_hafnia_less_silica_eV": -0.978, "slab_gap_eV": 3.378, "highest_filled_state_shares": {"O": 0.95, "Si": 0.0, "Hf": 0.03, "B": 0.01, "Ti": 0.0}, "lowest_empty_state_shares": {"O": 0.17, "Si": 0.0, "Hf": 0.02, "B": 0.01, "Ti": 0.81}, "threshold_shift_V": -0.251, "largest_force_left_eV_per_angstrom": 0.09, "dopants": {"B": {"effective_coordination_number": 3.09, "oxygen_bond_angstrom": 1.394, "share_of_its_oxygens_on_Si": 0.0, "share_of_its_oxygens_on_Hf": 0.64}, "Ti": {"effective_coordination_number": 3.99, "oxygen_bond_angstrom": 1.865, "share_of_its_oxygens_on_Si": 0.0, "share_of_its_oxygens_on_Hf": 0.57}}, "Si_O_Si_bridges": 48, "oxygens_on_one_Si": 0, "O_O_bonds": 0}, "structure_from_the_learned_potentials": {"cell_angstrom": [10.5, 10.5, 29.0], "elements": "O Si O O Si Si O O O O O Si O Si O Si O O Si O O O O Si Si O Si O Si O Si O O O Si Si O O Si O O O Si O Si O Si Si Si O O O Si Si O O O Si O O O O O O O Si O O O O O O O O O Hf Hf O O O O O O O O Hf O O O O O O O Hf O O O O O O Hf Hf O O O O Hf O Hf Hf O O O Hf Hf O O O O Hf O O O Hf O Hf O O O Hf Hf Hf O Hf O Hf O Hf Hf Hf Hf O O Hf B O O O O O Ti B O B B O O O B O Ti O B O O", "tags": "100000110010011000101101101111001010101110010001001100001110001000001010212211122222122112221212211112211111122111121221112122222222221111221111111111111111111111111", "positions_angstrom": [[8.433, 9.432, 9.767], [5.124, 1.172, 6.366], [5.323, 3.706, 8.704], [8.865, 1.651, 6.069], [7.66, 2.62, 6.588], [10.136, 1.412, 7.039], [7.767, 1.324, 12.494], [3.724, 0.432, 10.516], [8.237, 4.099, 6.336], [4.528, 6.225, 8.71], [0.322, 8.456, 12.419], [8.641, 9.618, 8.196], [7.549, 8.554, 5.344], [3.533, 0.93, 12.051], [3.078, 2.478, 12.056], [0.167, 6.698, 8.73], [8.772, 8.165, 7.494], [3.753, 8.69, 9.171], [2.834, 9.984, 9.554], [9.89, 0.076, 7.918], [9.897, 4.285, 10.33], [5.03, 0.934, 12.698], [0.75, 8.021, 7.934], [9.817, 7.358, 11.729], [1.006, 9.892, 11.979], [2.434, 0.303, 8.23], [7.336, 8.667, 10.69], [8.253, 7.788, 11.693], [2.33, 3.484, 11.045], [3.305, 4.328, 10.095], [5.025, 7.752, 8.755], [9.002, 6.321, 5.526], [6.192, 1.774, 10.431], [10.246, 2.674, 8.068], [9.282, 1.666, 12.018], [6.013, 2.256, 8.901], [10.368, 0.502, 12.358], [3.163, 4.462, 7.307], [10.297, 2.84, 9.663], [1.435, 4.476, 11.97], [6.505, 9.781, 11.478], [3.552, 1.296, 5.986], [1.809, 5.321, 7.005], [2.399, 10.426, 12.714], [9.44, 5.14, 6.554], [1.423, 5.681, 8.558], [2.34, 0.419, 6.62], [10.313, 4.467, 11.917], [8.935, 7.883, 5.886], [7.305, 10.165, 7.472], [1.468, 9.686, 10.419], [9.716, 3.126, 12.651], [4.047, 4.688, 8.699], [1.264, 8.144, 6.385], [5.156, 1.198, 8.004], [0.493, 4.634, 6.284], [6.26, 7.834, 9.817], [6.38, 0.859, 11.771], [9.315, 1.778, 10.393], [9.471, 5.82, 8.032], [0.996, 1.225, 6.214], [10.416, 8.448, 5.481], [9.833, 5.909, 12.507], [2.024, 6.709, 6.138], [6.22, 2.295, 5.876], [6.49, 9.203, 6.423], [7.465, 2.416, 8.192], [5.609, 8.139, 7.279], [10.339, 7.12, 10.224], [2.268, 9.375, 6.098], [1.335, 2.569, 10.13], [5.518, 10.246, 5.689], [4.425, 4.989, 23.606], [5.751, 4.843, 20.011], [6.909, 10.238, 21.838], [8.384, 3.239, 23.225], [6.868, 5.204, 17.703], [5.667, 1.378, 20.045], [0.18, 3.245, 17.744], [1.659, 3.235, 21.839], [4.427, 8.487, 23.602], [6.906, 3.24, 21.842], [9.632, 3.247, 21.638], [4.427, 1.488, 23.602], [10.242, 4.98, 16.141], [5.794, 4.989, 22.132], [4.384, 10.24, 21.645], [0.526, 1.815, 19.928], [6.234, 9.582, 15.127], [1.659, 6.735, 21.841], [1.985, 1.483, 23.652], [9.679, 1.49, 23.591], [7.096, 6.886, 18.978], [0.546, 4.986, 22.124], [3.272, 2.85, 17.641], [7.239, 8.49, 23.653], [1.984, 4.983, 23.654], [8.263, 1.771, 19.375], [3.224, 7.856, 19.366], [6.847, 0.353, 17.663], [10.47, 9.204, 18.363], [0.549, 8.484, 22.122], [4.381, 6.741, 21.647], [0.288, 5.131, 20.026], [0.515, 7.993, 19.925], [6.112, 1.976, 15.572], [4.357, 9.801, 15.77], [8.531, 3.37, 16.738], [9.417, 7.094, 15.833], [0.549, 1.485, 22.121], [7.24, 1.488, 23.652], [3.59, 1.105, 15.539], [10.116, 0.629, 17.274], [8.996, 6.778, 19.596], [4.424, 3.217, 19.438], [1.985, 8.486, 23.653], [2.892, 8.501, 15.317], [6.908, 6.738, 21.843], [1.662, 10.236, 21.836], [1.629, 1.65, 18.302], [8.47, 4.858, 19.039], [5.616, 8.806, 19.993], [9.678, 4.991, 23.598], [9.55, 3.217, 19.552], [9.679, 8.487, 23.593], [8.385, 6.737, 23.226], [4.379, 3.244, 21.647], [9.632, 6.739, 21.637], [7.237, 4.988, 23.656], [3.13, 3.234, 23.231], [8.385, 10.237, 23.223], [5.796, 1.488, 22.131], [9.635, 10.239, 21.637], [3.132, 10.234, 23.229], [9.852, 7.218, 17.83], [7.237, 0.067, 19.539], [4.4, 9.881, 17.685], [5.022, 6.76, 19.452], [3.131, 6.734, 23.231], [5.797, 8.489, 22.13], [3.746, 9.921, 19.518], [1.793, 10.134, 18.522], [1.104, 6.782, 15.375], [1.852, 6.261, 19.276], [2.447, 7.233, 15.159], [5.884, 3.208, 17.741], [3.152, 1.462, 19.65], [10.155, 9.081, 16.288], [1.956, 4.466, 15.47], [1.669, 5.784, 17.446], [4.416, 2.632, 16.113], [1.181, 5.42, 16.17], [8.408, 0.108, 15.593], [3.169, 4.921, 15.067], [9.821, 3.844, 16.824], [7.797, 6.095, 16.26], [5.073, 6.041, 17.642], [3.364, 6.259, 14.814], [7.586, 9.473, 15.125], [3.269, 4.959, 19.654], [7.208, 1.945, 16.928], [8.258, 8.349, 14.781], [9.578, 10.343, 16.282], [8.689, 9.133, 19.289], [4.21, 4.031, 14.995]]}, "structure_after_r2SCAN": {"cell_angstrom": [10.5, 10.5, 29.0], "elements": "O Si O O Si Si O O O O O Si O Si O Si O O Si O O O O Si Si O Si O Si O Si O O O Si Si O O Si O O O Si O Si O Si Si Si O O O Si Si O O O Si O O O O O O O Si O O O O O O O O O Hf Hf O O O O O O O O Hf O O O O O O O Hf O O O O O O Hf Hf O O O O Hf O Hf Hf O O O Hf Hf O O O O Hf O O O Hf O Hf O O O Hf Hf Hf O Hf O Hf O Hf Hf Hf Hf O O Hf B O O O O O Ti B O B B O O O B O Ti O B O O", "tags": "100000110010011000101101101111001010101110010001001100001110001000001010212211122222122112221212211112211111122111121221112122222222221111221111111111111111111111111", "positions_angstrom": [[8.441, 9.434, 9.764], [5.124, 1.172, 6.366], [5.323, 3.706, 8.704], [8.865, 1.651, 6.069], [7.66, 2.62, 6.588], [10.136, 1.412, 7.039], [7.78, 1.327, 12.471], [3.727, 0.434, 10.508], [8.237, 4.099, 6.336], [4.528, 6.225, 8.71], [0.326, 8.464, 12.392], [8.641, 9.618, 8.196], [7.549, 8.554, 5.344], [3.543, 0.923, 12.045], [3.106, 2.475, 12.044], [0.167, 6.698, 8.73], [8.772, 8.165, 7.494], [3.753, 8.69, 9.171], [2.838, 9.984, 9.551], [9.89, 0.076, 7.918], [9.914, 4.298, 10.34], [5.046, 0.906, 12.674], [0.75, 8.021, 7.934], [9.815, 7.357, 11.738], [1.013, 9.895, 11.959], [2.434, 0.303, 8.23], [7.341, 8.657, 10.672], [8.246, 7.734, 11.634], [2.344, 3.478, 11.044], [3.303, 4.331, 10.089], [5.025, 7.752, 8.755], [9.002, 6.321, 5.526], [6.193, 1.769, 10.424], [10.246, 2.674, 8.068], [9.291, 1.671, 12.008], [6.013, 2.256, 8.901], [10.379, 0.508, 12.324], [3.163, 4.462, 7.307], [10.306, 2.85, 9.665], [1.455, 4.475, 11.967], [6.525, 9.775, 11.465], [3.552, 1.296, 5.986], [1.809, 5.321, 7.005], [2.399, 10.428, 12.694], [9.44, 5.14, 6.554], [1.423, 5.681, 8.558], [2.34, 0.419, 6.62], [10.337, 4.465, 11.926], [8.935, 7.883, 5.886], [7.305, 10.165, 7.472], [1.47, 9.682, 10.402], [9.735, 3.125, 12.647], [4.047, 4.688, 8.699], [1.264, 8.144, 6.385], [5.156, 1.198, 8.004], [0.493, 4.634, 6.284], [6.261, 7.836, 9.803], [6.399, 0.852, 11.759], [9.316, 1.796, 10.386], [9.471, 5.82, 8.032], [0.996, 1.225, 6.214], [10.416, 8.448, 5.481], [9.884, 5.915, 12.564], [2.024, 6.709, 6.138], [6.22, 2.295, 5.876], [6.49, 9.203, 6.423], [7.465, 2.416, 8.192], [5.609, 8.139, 7.279], [10.349, 7.087, 10.236], [2.268, 9.375, 6.098], [1.34, 2.572, 10.132], [5.518, 10.246, 5.689], [4.845, 4.505, 23.154], [6.206, 4.375, 19.567], [7.329, 9.753, 21.386], [8.804, 2.754, 22.773], [7.32, 4.738, 17.251], [6.114, 0.901, 19.598], [0.652, 2.775, 17.299], [2.079, 2.75, 21.387], [4.847, 8.002, 23.15], [7.326, 2.755, 21.39], [10.052, 2.762, 21.186], [4.847, 1.004, 23.151], [10.728, 4.504, 15.679], [6.214, 4.505, 21.68], [4.805, 9.756, 21.193], [0.945, 1.32, 19.466], [6.633, 9.189, 14.646], [2.08, 6.25, 21.389], [2.405, 0.998, 23.201], [10.099, 1.006, 23.139], [7.557, 6.403, 18.532], [0.966, 4.501, 21.672], [3.734, 2.442, 17.268], [7.659, 8.005, 23.202], [2.404, 4.498, 23.202], [8.647, 1.326, 18.769], [3.669, 7.388, 18.967], [7.256, -0.174, 17.203], [10.901, 8.723, 17.876], [0.969, 8.0, 21.67], [4.801, 6.256, 21.195], [0.724, 4.652, 19.581], [0.929, 7.505, 19.453], [6.575, 1.522, 15.228], [4.786, 9.377, 15.369], [9.016, 2.882, 16.266], [9.85, 6.607, 15.339], [0.97, 1.0, 21.669], [7.66, 1.003, 23.2], [3.99, 0.685, 15.281], [10.539, 0.143, 16.809], [9.464, 6.28, 19.125], [4.883, 2.752, 19.017], [2.405, 8.002, 23.201], [3.314, 8.1, 14.875], [7.328, 6.253, 21.391], [2.082, 9.751, 21.384], [2.103, 1.179, 17.863], [8.936, 4.372, 18.553], [6.083, 8.35, 19.539], [10.098, 4.506, 23.146], [9.982, 2.721, 19.084], [10.1, 8.002, 23.142], [8.805, 6.252, 22.774], [4.8, 2.759, 21.196], [10.052, 6.255, 21.185], [7.658, 4.503, 23.204], [3.55, 2.75, 22.78], [8.806, 9.752, 22.771], [6.217, 1.003, 21.679], [10.055, 9.754, 21.185], [3.552, 9.75, 22.777], [10.252, 6.764, 17.342], [7.643, -0.448, 19.075], [4.855, 9.335, 17.274], [5.482, 6.292, 18.997], [3.551, 6.25, 22.78], [6.218, 8.004, 21.679], [4.157, 9.432, 19.088], [2.23, 9.658, 18.074], [1.581, 6.332, 14.935], [2.309, 5.795, 18.872], [2.913, 6.808, 14.752], [6.342, 2.744, 17.357], [3.586, 0.975, 19.218], [10.599, 8.609, 15.787], [2.493, 4.042, 15.101], [2.089, 5.386, 17.035], [4.911, 2.208, 15.771], [1.659, 4.99, 15.747], [8.826, -0.355, 15.147], [3.708, 4.516, 14.731], [10.299, 3.372, 16.367], [8.259, 5.586, 15.801], [5.52, 5.575, 17.198], [3.882, 5.859, 14.469], [7.982, 9.033, 14.699], [3.727, 4.5, 19.238], [7.709, 1.45, 16.585], [8.616, 7.876, 14.398], [10.007, 9.86, 15.814], [9.138, 8.699, 18.819], [4.762, 3.64, 14.664]]}, "run_times": ["melt and quench of 2 cells with the learned potential PET-MAD, 64 runs (165 atoms): 2,406 to 5,073 s each on 4 vCPUs (AMD EPYC, Intel Xeon).", "r²SCAN relaxation, 128 runs (165 atoms): 118 to 1,093 s each on 16 vCPUs (AMD EPYC, Intel Xeon).", "HSE06 single point, 4 runs (165 atoms): 463 to 652 s each on 16 vCPUs (AMD EPYC, Intel Xeon)."]}